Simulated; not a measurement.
{"formula": "Rb3YF6", "space_group": "Fm-3m", "property": "relaxed structure and formation energy", "method": {"name": "r²SCAN", "program": "dft", "known_error": "On oxides and halides in our tests, it missed measured formation enthalpies by 0.07 eV per atom and volumes by 1% on average. Its competing phases and elements may have used one too. Put on one zero, their energies agreed within 0.13 meV per atom in nine of ten, but about one magnetic run in fifty ended in another state."}, "notes": ["A learned potential took the relaxation's first steps, and DFT finished it. No distortion of lower symmetry was looked for, except any that an order of spins or orbitals brings, so the crystal may be unstable against one.", "The hull is built from a list of measured and predicted phases of these elements, in the same method. Most of those were relaxed by a learned potential and then loosely by DFT, which in a few left the potential's cell as it was.", "In our tests the cohesive energies of 22 transition metals missed by 0.4 eV per atom on average, and a compound carries its elements' errors in proportion.", "A label such as Rb1 counts that element's sites, in the structure's order.", "The formation energy is relative to bcc Rb, hcp Y (ferromagnetic in r²SCAN, unlike the real metal; the moments lower it by about 40 meV per atom) and F₂ molecules.", "The relaxed crystal is itself among the listed phases, one from the Materials Project.", "The gap of a halide in r²SCAN is typically 25 to 35% too narrow, by our tests."], "structure": {"cell": {"a": 9.566}, "sites": [["Rb", "4a", 0, 0, 0], ["Rb", "8c", 0.25, 0.25, 0.25], ["Y", "4b", 0.5, 0.5, 0.5], ["F", "24e", 0.2745, 0, 0]], "relaxed_in": "r²SCAN", "before_relaxation": {"source": "a calculated one from the Materials Cloud three-dimensional crystals database, as copied in the data set Massive Atomic Diversity", "space_group": "Fm-3m", "cell": {"a": 9.535}, "sites": [["Rb", "4a", 0, 0, 0], ["Rb", "8c", 0.25, 0.25, 0.25], ["Y", "4b", 0.5, 0.5, 0.5], ["F", "24e", 0.2745, 0, 0]]}}, "values": {"formation_energy_eV_per_atom": -3.505, "energy_above_hull_meV_per_atom": 66, "cohesive_energy_eV_per_atom": 4.67, "band_gap_eV": 6.65, "gap_is_direct": true, "least_direct_gap_eV": 6.65, "density_g_per_cm3": 3.49, "volume_Å3_per_atom": 21.88, "magnetic_order": "none", "dimensions_of_bonding": 3, "is_polar": false, "nearest_neighbours_Å": {"Y–F": 2.16, "Rb–F": 2.63}, "neighbours": {"Rb1": "6 F at 2.63 Å [RbF₆ octahedron]", "Rb2": "12 F at 3.39 Å [RbF₁₂ cuboctahedron]", "Y": "6 F at 2.16 Å [YF₆ octahedron]", "F": "1 Y at 2.16 Å and 5 Rb (1 at 2.63 and 4 at 3.39 Å)"}, "lowest_mixture_of_other_formulas": [{"formula": "Rb2YF5", "space_group": "Pnma", "share_of_atoms": 0.8, "formation_energy_eV_per_atom": -3.746, "structure_is_by_analogy": true}, {"formula": "RbF", "space_group": "Fm-3m", "share_of_atoms": 0.2, "formation_energy_eV_per_atom": -2.87, "structure_is_from": "the Materials Project"}], "energy_above_that_mixture_meV_per_atom": 66}, "measured": ["Measured on Rb3YF6 (I4/mmm): volume 20.16 Å³/atom (diffraction)."], "notes_on_the_results": {"notes": ["Another structure of this formula, one built by analogy with a form of K₃YF₆, in space group P2_1/c, lies 57 meV per atom below the crystal. That structure has a formation energy of −3.561 eV per atom and 20.9 Å³ per atom, and is listed with 20 atoms in its primitive cell. On its own mesh of k-points, that structure's gap is 7.1 eV in r²SCAN.", "No moments survive from a start with parallel spins.", "The band gap is direct, at Γ. The valence bands are as high at W, to within 0.01 eV."]}, "run_times": {"relaxation_and_ground_state": ["r²SCAN single point, 2 runs (10 atoms): 5 s (4×4×4 k-mesh, spin-polarised) and 5 s (6×6×6 k-mesh) on 4 vCPUs (Intel Xeon).", "r²SCAN relaxation (10 atoms, 4×4×4 k-mesh, 5 steps): 7 s on 4 vCPUs (Intel Xeon 6975P-C).", "r²SCAN single point with band energies, 2 runs (10 atoms, 4×4×4 k-mesh): 3 s (bands at 9 k-points) and 12 s (bands at 21 k-points) on 4 vCPUs (Intel Xeon).", "Together these used 2.1 vCPU-minutes."]}}